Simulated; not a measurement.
{"formula": "CsRbPb2Sb2", "space_group": "P3m1", "property": "electric field gradients and quadrupole couplings", "method": {"name": "r²SCAN+rVV10", "program": "dft", "known_error": "In our tests on 74 crystals, 83 quadrupole couplings of various elements lay typically 10% from the measured ones, and within 25% four times in five, though small ones can be far off."}, "notes": ["The gradients are for atoms at rest. Vzz is the tensor's principal value of largest size. A coupling is the size of eQVzz/h, for the isotope's tabulated quadrupole moment Q (Stone, IAEA, INDC(NDS)-0833, 2021). A site's number counts its element's sites in the structure's order.", "Spin–orbit coupling is left out, which can move the gradients at and beside Pb and Sb. In our tests it moved some heavy elements' by next to nothing, and Bi's in Bi₂Se₃ by over half.", "We haven't compared a gradient at Pb1 and Pb2 with measurement, so the known error doesn't cover it.", "The remaining notes are on the crystal's structure and ground state.", "The ground state's two gaps alone don't show whether spin–orbit coupling has inverted the bands.", "Without spin–orbit coupling, the gap in r²SCAN+rVV10 of a compound of Pb, Bi or Po can be far wider than the real one, as it is in PbTe and Bi₂Te₃.", "With spin–orbit coupling a gap in r²SCAN+rVV10 is usually too narrow, unless the bands are inverted, so it needn't be nearer the real one than the gap without."], "values": {"sites": {"Cs": {"Vzz_1e21_V_per_m2": -6.42, "asymmetry": 0.0, "isotope": "133Cs", "quadrupole_coupling_size_MHz": 0.533, "highest_NQR_line_MHz": 0.114}, "Rb": {"Vzz_1e21_V_per_m2": -1.82, "asymmetry": 0.0, "isotope": "87Rb", "quadrupole_coupling_size_MHz": 5.89, "highest_NQR_line_MHz": 2.94}, "Pb1": {"Vzz_1e21_V_per_m2": -18.8, "asymmetry": 0.0}, "Pb2": {"Vzz_1e21_V_per_m2": -18.2, "asymmetry": 0.0}, "Sb1": {"Vzz_1e21_V_per_m2": -13.8, "asymmetry": 0.0, "Vzz_axis": "along c", "isotope": "121Sb", "quadrupole_coupling_size_MHz": 181, "highest_NQR_line_MHz": 54.4}, "Sb2": {"Vzz_1e21_V_per_m2": -14.8, "asymmetry": 0.0, "Vzz_axis": "along c", "isotope": "121Sb", "quadrupole_coupling_size_MHz": 194, "highest_NQR_line_MHz": 58.2}}}, "structure": {"cell": {"a": 4.591, "c": 13.497}, "sites": [["Cs", "1a", 0, 0, 0], ["Rb", "1b", "1/3", "2/3", 0.5007], ["Pb", "1c", "2/3", "1/3", 0.2159], ["Pb", "1c", "2/3", "1/3", 0.7013], ["Sb", "1a", 0, 0, 0.3211], ["Sb", "1b", "1/3", "2/3", 0.8065]], "relaxed_in": "r²SCAN+rVV10", "starting_structure": "a calculated one from the Open Quantum Materials Database"}, "ground_state": {"method": "r²SCAN+rVV10", "program": "dft", "energy_above_hull_meV_per_atom": 14, "magnetic_order": "none"}, "notes_on_the_results": {"notes": ["By Löwdin's projections, Sb1's p orbital along the axis of Vzz holds 1.38 electrons, and the two across it 1.16 each on average; Sb2's p orbital along the axis of Vzz holds 1.28 electrons, and the two across it 1.10 each on average. These counts move charge from anions to cations, so they compare only between sites with like neighbours, and to about 0.03 electron. In our tests such counts followed large changes of a gradient, but not always those of about 10%."]}, "run_times": {"this_property": ["r²SCAN+rVV10 single point with electric field gradients (6 atoms, 192 k-points): 22 s on 4 vCPUs (Intel Xeon).", "r²SCAN+rVV10 single point (6 atoms, 192 k-points): 53 s on 4 vCPUs (Intel Xeon).", "Together these used 5.0 vCPU-minutes."]}}